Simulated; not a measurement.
{"formula": "RbAuUSe3", "space_group": "Cmcm", "property": "core-level binding energy in X-ray photoemission", "of": {"line": "Au 4f7/2"}, "method": {"name": "HSE06 without the valence electrons' spin–orbit coupling, with a core electron taken out of one atom in a supercell of 36 atoms, and the valence electrons relaxed (ΔSCF)", "program": "dft", "known_error": "In our tests without moments, this calculation in HSE06 put 15 measured lines of elements past Ti too low by 0.4 to 2.8 eV, so only differences between one element's crystals should be set against measurements."}, "notes": ["The spins were started in the crystal's ferromagnetic order.", "Counted from the valence band's top, an energy tells as much of that top as of the atom's charge, and a spectrum that is counted from the Fermi level would lie higher.", "The energies are the calculation's own, with no measured line to set their scale. In the supercell, the DFT code's search for a lower state of the electrons was off. Satellites, vibrations and surfaces are left out.", "The remaining notes are on the crystal's structure and ground state.", "A partly filled 5f shell has several states in r²SCAN, and a calculation can end in one that is up to 0.1 eV per atom above the lowest, with another gap and another ranking of the magnetic orders.", "The ground state's moments on uranium are the spins alone, without the orbital moments that spin–orbit coupling brings. The real moments on uranium, and their order, may be quite different, or they may vanish.", "r²SCAN puts the filled 5f levels of uranium too high and the empty ones too low, so the real gap may be much wider than r²SCAN's.", "The ground state leaves out spin–orbit coupling, which may narrow its gap.", "r²SCAN+rVV10 can choose the wrong magnetic order, or give one to a crystal that really has none."], "caution": "The crystal's structure or ground state is in some doubt; see the notes after the results.", "structure": {"cell": {"a": 4.171, "b": 15.013, "c": 10.738}, "sites": [["Rb", "4c", 0, 0.2517, 0.25], ["Au", "4c", 0, 0.5442, 0.25], ["U", "4a", 0, 0, 0], ["Se", "4c", 0, 0.9336, 0.25], ["Se", "8f", 0, 0.3707, 0.5438]], "relaxed_in": "r²SCAN+rVV10", "starting_structure": "a calculated one from the Materials Project"}, "values": {"binding_energy_from_the_valence_band_top_eV": 82.56, "counted_from": "the valence band's top"}, "ground_state": {"method": "r²SCAN+rVV10", "program": "dft", "energy_above_hull_meV_per_atom": 0, "magnetic_order": "ferromagnetic", "kind_of_order_is_decided_in_this_method": false}, "notes_on_the_results": {"notes": ["The same calculation in plain r²SCAN gives 84.41 eV. Part of that difference is the core's own, and alike in all of the element's crystals.", "The hole leaves the supercell charged. The DFT code adds 0.28 eV for its periodic images, with the electrons' permittivity of 5.1 to 8.8 that it gives in PBEsol+U.", "The remaining notes are on the crystal's structure and ground state.", "The magnetic order is undecided, since the lowest states are too close to rank with confidence.", "The magnetic order is in doubt, since the runs that ranked the orders may have filled the orbitals differently."]}, "run_times": {"this_property": ["HSE06 single point (12 atoms, 24 k-points, spin-polarised): 14 min on 16 vCPUs (AMD EPYC).", "PBEsol+U DFPT permittivity and Born charges with their ground state (12 atoms, 120 k-points, 672-point k-mesh for the field's response in a reduced basis, spin-polarised): 22 min on 32 vCPUs (AMD EPYC).", "pydefect, image-charge correction: 1 s on 4 vCPUs (AMD EPYC).", "HSE06 ΔSCF core-level binding energy from a ground state and a core-hole run (36 atoms, 8 k-points, spin-polarised): 3.3 h on 32 vCPUs (AMD EPYC).", "r²SCAN+rVV10 single point (12 atoms, 24 k-points, spin-polarised): 32 s on 4 vCPUs (AMD EPYC).", "r²SCAN single point (12 atoms, 24 k-points, spin-polarised): 34 s on 4 vCPUs (AMD EPYC).", "r²SCAN ΔSCF core-level binding energy from a ground state and a core-hole run (36 atoms, 8 k-points, spin-polarised): 19 min on 16 vCPUs (AMD EPYC).", "Together these used 127 vCPU-hours."]}}